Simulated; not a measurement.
{"material": "amorphous SiO₂/largely crystalline HfO₂ with an oxide layer of 75% Ta and 25% Zr", "family": "dipole layers between amorphous silica and largely crystalline hafnia", "design": {"dopant": "Zr", "codopant": "Ta", "share": 75}, "added_cations_1e14_per_cm2": {"Ta": 5.44, "Zr": 1.81}, "method": "Learned potentials made this structure. NEP89 quenched the two films, and PET-MAD relaxed them, and then, with every mass set to 25 u, melted the middle of the stack at 5000 K, held it at 3200 K for 4.5 ps, cooled it to 1400 K in 9 ps and then to 100 K, and relaxed it. r²SCAN at 500 eV (PAW, Γ point, dipole correction) then relaxed it for up to 12 steps, towards 0.12 eV/Å. Atoms tagged 0 stayed where the potentials put them, and those tagged 2 moved as one body. The undoped stacks' and crystalline oxides' values were calculated beforehand in the DFT code, with the same PAW files. A threshold shift is the vacuum step of a blank, which is the same stack with a layer of HfO₂, less this stack's.", "check_against_measurements": "This method missed its check: for six elements, differences between mean shifts were 0.32 V off, where 0.25 was allowed and predicting no change gives 0.44. That supports a large change's direction, and not its size. The other quantities are unchecked. No measured shift was compared for Zr.", "limits": "There is no silicon channel, gate metal or fixed charge, and the layer was put at the interface by hand. The potentials have no explicit long-range electrostatics. PET-MAD's energies favour large dipoles more than r²SCAN's do, so it probably exaggerates differences between layers. The slab's free faces can set its gap. The melt's height is fixed by an assumed volume for each oxide, which the added thickness mostly repeats.", "note": "This is one small glass. Its step scatters from glass to glass by 0.6 to 1.2 V, depending on the layer, so only the mean of many is a prediction. A state's shares are as the DFT code divides it among the atoms, and another division would give other shares.", "zero_of_the_shifts": "The blank only adds HfO₂ to HfO₂, which should shift nothing, yet its vacuum step lies 0.26 ± 0.05 V from that of the stack with no layer, for an unknown cause. So the zero of these shifts is unsure by about that much, and those from the blank were mostly more negative than the measured ones. This layer's mean shift is negative from the blank and positive from the stack with no layer, so the calculation doesn't show which way it moves a threshold.", "threshold_shift_of_all_cells_V": {"mean": -0.092, "standard_error": 0.071, "cells": 126, "mean_from_the_stack_with_no_layer": 0.18}, "r2SCAN": {"vacuum_step_hafnia_less_silica_eV": -0.529, "slab_gap_eV": 3.921, "highest_filled_state_shares": {"Si": 0.0, "O": 0.95, "Hf": 0.05, "Ta": 0.0, "Zr": 0.0}, "lowest_empty_state_shares": {"Si": 0.01, "O": 0.44, "Hf": 0.14, "Ta": 0.39, "Zr": 0.01}, "threshold_shift_V": -1.403, "largest_force_left_eV_per_angstrom": 0.093, "dopants": {"Ta": {"effective_coordination_number": 4.7, "oxygen_bond_angstrom": 1.918, "share_of_its_oxygens_on_Si": 0.26, "share_of_its_oxygens_on_Hf": 0.63}, "Zr": {"effective_coordination_number": 4.92, "oxygen_bond_angstrom": 2.028, "share_of_its_oxygens_on_Si": 0.27, "share_of_its_oxygens_on_Hf": 0.55}}, "Si_O_Si_bridges": 43, "oxygens_on_one_Si": 10, "O_O_bonds": 0}, "structure_from_the_learned_potentials": {"cell_angstrom": [10.5, 10.5, 30.0], "elements": "Si O O O O Si Si O O O Si O Si O O Si Si O Si Si O O O O O O O Si O O Si O O O O O O O Si O Si Si O O Si O Si O O O O Si O O O O Si O O O Si O O Si O O Si O O Si Si Si O Hf Hf O O O O O O O O Hf O Hf O O O O O Hf O Hf O Hf O O O O O Hf Hf O O Hf Hf O O O O O Hf Hf O O O O Hf Hf O O O O Hf Hf O O O O Hf Hf O O Hf Hf O Hf Hf O O O Hf O Ta O Zr Ta Ta O O O O O Ta O O O O O O O O O Ta O O O O Ta Zr", "tags": "000001011011011100101010101100101100001101100101011011011110000110100100221222121111112221212121122121112212111222111122122112111222222112212211111111111111111111111111111", "positions_angstrom": [[2.89, 8.423, 5.993], [7.888, 6.806, 6.342], [8.286, 2.009, 7.32], [9.665, 8.575, 5.845], [4.387, 8.602, 5.418], [8.591, 3.871, 11.743], [6.776, 9.222, 8.875], [4.129, 3.44, 10.014], [0.734, 0.809, 17.752], [8.072, 8.752, 8.011], [7.471, 0.739, 13.978], [0.182, 5.847, 10.477], [1.938, 3.24, 7.06], [7.228, 10.468, 9.794], [4.842, 5.486, 13.716], [9.157, 6.166, 10.042], [1.843, 8.073, 8.534], [3.144, 2.26, 6.581], [8.684, 8.221, 12.106], [1.388, 6.0, 6.535], [5.983, 2.032, 10.73], [4.971, 0.527, 5.828], [0.108, 5.829, 15.182], [1.742, 9.541, 5.636], [4.706, 7.634, 12.355], [8.966, 5.626, 8.53], [8.987, 7.722, 10.561], [4.867, 7.071, 13.907], [0.643, 9.047, 7.993], [0.4, 2.81, 6.756], [0.054, 1.916, 10.405], [2.182, 4.626, 6.297], [5.142, 10.007, 11.311], [8.204, 5.246, 10.956], [7.006, 9.18, 5.583], [5.868, 2.868, 6.272], [1.496, 6.551, 8.067], [10.315, 5.756, 6.238], [10.144, 0.38, 13.135], [6.092, 8.083, 9.874], [8.16, 8.385, 6.417], [6.381, 0.536, 11.07], [7.282, 3.469, 12.54], [10.125, 0.452, 6.365], [8.85, 5.644, 6.906], [1.47, 2.707, 10.816], [0.329, 9.528, 6.455], [1.995, 7.859, 10.145], [4.987, 1.571, 8.332], [9.244, 2.858, 10.647], [0.776, 0.396, 14.307], [9.874, 1.693, 7.337], [9.587, 9.384, 12.744], [7.221, 0.541, 12.403], [2.157, 7.042, 5.558], [7.116, 8.47, 12.204], [5.7, 8.468, 11.417], [2.605, 5.22, 10.693], [8.994, 1.307, 13.866], [5.635, 9.435, 7.748], [4.702, 1.822, 6.739], [6.578, 3.609, 8.634], [3.113, 8.473, 7.61], [1.615, 6.459, 10.921], [0.054, 0.847, 11.623], [1.97, 3.516, 8.645], [2.544, 3.715, 10.103], [10.328, 1.296, 8.822], [8.047, 4.34, 6.442], [5.425, 2.72, 9.398], [7.188, 3.207, 7.164], [5.518, 9.542, 6.135], [3.548, 2.066, 22.754], [0.047, 0.596, 24.148], [1.713, 7.442, 19.138], [7.044, 2.065, 22.759], [5.293, 4.553, 24.524], [5.299, 6.994, 24.575], [5.148, 8.668, 20.9], [5.3, 9.802, 24.521], [1.69, 0.677, 20.384], [8.255, 7.9, 16.927], [8.807, 8.653, 20.915], [3.603, 10.11, 20.439], [3.775, 1.196, 19.026], [0.004, 4.71, 20.384], [0.045, 4.594, 22.567], [0.042, 7.317, 22.762], [0.053, 9.845, 22.563], [5.354, 5.933, 20.701], [1.8, 9.8, 24.518], [5.324, 7.455, 19.259], [3.545, 4.594, 22.569], [3.512, 4.96, 20.486], [0.046, 2.068, 22.761], [7.176, 4.868, 20.518], [1.913, 8.67, 20.825], [3.546, 7.315, 22.765], [8.794, 4.553, 24.523], [1.678, 5.934, 20.637], [7.05, 7.313, 22.756], [4.654, 1.332, 15.985], [8.77, 7.511, 18.985], [0.362, 2.858, 15.87], [1.8, 1.741, 24.571], [3.548, 0.595, 24.146], [1.934, 2.199, 19.094], [8.792, 6.998, 24.582], [5.308, 7.788, 17.124], [5.37, 0.727, 20.851], [8.83, 3.595, 20.975], [3.552, 9.84, 22.564], [7.046, 5.847, 24.151], [8.794, 3.183, 23.05], [7.062, 8.692, 19.096], [10.464, 8.702, 18.959], [6.879, 3.542, 19.036], [8.765, 4.917, 17.224], [7.045, 0.598, 24.15], [8.795, 8.433, 23.047], [3.476, 3.767, 18.786], [1.793, 4.55, 24.523], [8.8, 9.806, 24.515], [8.936, 0.685, 20.418], [6.871, 4.552, 17.3], [1.795, 8.431, 23.047], [6.939, 6.143, 18.725], [2.178, 5.096, 16.584], [2.053, 7.938, 17.109], [5.294, 1.746, 24.577], [5.295, 3.185, 23.049], [5.299, 8.431, 23.048], [1.79, 6.992, 24.577], [7.046, 9.843, 22.566], [0.041, 5.846, 24.153], [7.209, 10.179, 20.454], [1.859, 3.377, 20.853], [1.797, 3.183, 23.047], [3.543, 5.845, 24.154], [0.163, 6.162, 18.581], [8.794, 1.746, 24.576], [7.047, 4.591, 22.568], [10.469, 10.026, 20.484], [5.224, 3.374, 20.901], [10.452, 5.864, 13.421], [9.018, 6.97, 13.108], [5.9, 3.807, 13.961], [6.803, 8.577, 16.043], [5.49, 2.088, 19.381], [2.725, 2.248, 16.862], [6.788, 0.907, 18.855], [3.798, 7.834, 14.882], [2.991, 10.489, 15.927], [9.834, 4.215, 12.801], [3.603, 8.728, 16.604], [7.085, 4.204, 15.328], [0.424, 3.532, 18.705], [4.168, 3.164, 15.054], [6.317, 7.456, 14.612], [3.528, 6.463, 19.046], [1.455, 6.664, 12.541], [3.733, 9.028, 18.698], [5.051, 5.302, 16.805], [5.473, 10.058, 16.355], [3.662, 4.109, 16.806], [7.584, 9.902, 14.876], [6.19, 1.608, 14.535], [8.867, 6.037, 20.413], [5.374, 2.616, 17.32], [1.222, 1.248, 16.057], [0.141, 4.68, 16.975]]}, "structure_after_r2SCAN": {"cell_angstrom": [10.5, 10.5, 30.0], "elements": "Si O O O O Si Si O O O Si O Si O O Si Si O Si Si O O O O O O O Si O O Si O O O O O O O Si O Si Si O O Si O Si O O O O Si O O O O Si O O O Si O O Si O O Si O O Si Si Si O Hf Hf O O O O O O O O Hf O Hf O O O O O Hf O Hf O Hf O O O O O Hf Hf O O Hf Hf O O O O O Hf Hf O O O O Hf Hf O O O O Hf Hf O O O O Hf Hf O O Hf Hf O Hf Hf O O O Hf O Ta O Zr Ta Ta O O O O O Ta O O O O O O O O O Ta O O O O Ta Zr", "tags": "000001011011011100101010101100101100001101100101011011011110000110100100221222121111112221212121122121112212111222111122122112111222222112212211111111111111111111111111111", "positions_angstrom": [[2.89, 8.423, 5.993], [7.888, 6.806, 6.342], [8.286, 2.009, 7.32], [9.665, 8.575, 5.845], [4.387, 8.602, 5.418], [8.694, 3.829, 11.724], [6.776, 9.222, 8.875], [4.162, 3.443, 9.988], [0.952, 0.491, 17.66], [8.072, 8.752, 8.011], [7.663, 0.524, 13.912], [0.245, 5.792, 10.442], [1.938, 3.24, 7.06], [7.222, 10.491, 9.744], [4.995, 5.239, 13.615], [9.213, 6.125, 10.04], [1.843, 8.073, 8.534], [3.144, 2.26, 6.581], [8.808, 8.132, 12.106], [1.388, 6.0, 6.535], [5.949, 1.971, 10.754], [4.971, 0.527, 5.828], [0.326, 5.663, 15.171], [1.742, 9.541, 5.636], [4.878, 7.45, 12.299], [8.966, 5.626, 8.53], [9.074, 7.675, 10.546], [5.07, 6.819, 13.817], [0.643, 9.047, 7.993], [0.4, 2.81, 6.756], [0.124, 1.894, 10.388], [2.182, 4.626, 6.297], [5.259, 9.938, 11.409], [8.273, 5.214, 10.973], [7.006, 9.18, 5.583], [5.868, 2.868, 6.272], [1.496, 6.551, 8.067], [10.315, 5.756, 6.238], [10.317, 0.256, 13.076], [6.15, 8.066, 9.866], [8.16, 8.385, 6.417], [6.454, 0.501, 11.084], [7.396, 3.319, 12.453], [10.125, 0.452, 6.365], [8.85, 5.644, 6.906], [1.539, 2.682, 10.813], [0.329, 9.528, 6.455], [2.009, 7.854, 10.138], [4.987, 1.571, 8.332], [9.339, 2.86, 10.597], [1.008, 0.202, 14.171], [9.874, 1.693, 7.337], [9.771, 9.271, 12.67], [7.442, 0.478, 12.31], [2.157, 7.042, 5.558], [7.247, 8.415, 12.189], [5.823, 8.396, 11.431], [2.663, 5.221, 10.654], [9.174, 1.126, 13.879], [5.635, 9.435, 7.748], [4.702, 1.822, 6.739], [6.578, 3.609, 8.634], [3.113, 8.473, 7.61], [1.658, 6.441, 10.906], [0.14, 0.796, 11.571], [1.97, 3.516, 8.645], [2.583, 3.709, 10.092], [10.328, 1.296, 8.822], [8.047, 4.34, 6.442], [5.45, 2.696, 9.414], [7.188, 3.207, 7.164], [5.518, 9.542, 6.135], [3.861, 1.667, 22.618], [0.36, 0.196, 24.011], [2.008, 7.072, 19.031], [7.357, 1.666, 22.622], [5.606, 4.154, 24.388], [5.612, 6.595, 24.438], [5.452, 8.296, 20.764], [5.613, 9.403, 24.384], [1.987, 0.302, 20.25], [8.514, 7.601, 16.765], [9.11, 8.264, 20.763], [3.9, 9.756, 20.324], [4.065, 0.845, 18.905], [0.293, 4.35, 20.268], [0.358, 4.194, 22.431], [0.355, 6.918, 22.625], [0.366, 9.445, 22.426], [5.659, 5.56, 20.572], [2.113, 9.4, 24.382], [5.621, 7.085, 19.134], [3.858, 4.195, 22.432], [3.808, 4.604, 20.372], [0.359, 1.669, 22.624], [7.475, 4.476, 20.385], [2.212, 8.298, 20.699], [3.859, 6.915, 22.628], [9.107, 4.154, 24.386], [1.982, 5.565, 20.524], [7.363, 6.914, 22.619], [4.854, 1.014, 15.889], [9.068, 7.147, 18.831], [0.606, 2.564, 15.78], [2.113, 1.342, 24.434], [3.862, 0.196, 24.009], [2.213, 1.845, 18.984], [9.105, 6.598, 24.446], [5.57, 7.47, 16.994], [5.678, 0.356, 20.72], [9.134, 3.223, 20.831], [3.865, 9.44, 22.427], [7.359, 5.448, 24.015], [9.107, 2.784, 22.913], [7.357, 8.325, 18.955], [10.761, 8.329, 18.819], [7.2, 3.164, 18.877], [9.031, 4.661, 17.072], [7.358, 0.198, 24.013], [9.108, 8.034, 22.91], [3.725, 3.43, 18.669], [2.106, 4.15, 24.386], [9.113, 9.407, 24.378], [9.24, 0.296, 20.303], [7.153, 4.217, 17.174], [2.108, 8.031, 22.91], [7.212, 5.781, 18.582], [2.431, 4.794, 16.464], [2.311, 7.591, 17.008], [5.607, 1.347, 24.441], [5.608, 2.786, 22.913], [5.612, 8.032, 22.912], [2.103, 6.593, 24.44], [7.36, 9.444, 22.43], [0.354, 5.446, 24.016], [7.516, 9.796, 20.323], [2.165, 2.998, 20.728], [2.11, 2.784, 22.911], [3.856, 5.446, 24.018], [0.46, 5.8, 18.477], [9.107, 1.347, 24.44], [7.36, 4.192, 22.431], [10.775, 9.642, 20.354], [5.547, 2.993, 20.753], [10.562, 5.785, 13.432], [9.121, 6.897, 13.133], [6.048, 3.561, 13.909], [7.041, 8.283, 15.93], [5.807, 1.706, 19.244], [2.954, 1.927, 16.782], [7.103, 0.531, 18.714], [4.011, 7.562, 14.798], [3.197, 10.167, 15.836], [9.931, 4.15, 12.78], [3.843, 8.423, 16.528], [7.335, 3.89, 15.202], [0.706, 3.191, 18.589], [4.337, 2.858, 14.963], [6.538, 7.18, 14.481], [3.826, 6.1, 18.923], [1.52, 6.632, 12.518], [4.01, 8.678, 18.59], [5.322, 4.96, 16.674], [5.688, 9.761, 16.273], [3.906, 3.8, 16.717], [7.771, 9.646, 14.744], [6.359, 1.35, 14.455], [9.145, 5.66, 20.252], [5.603, 2.278, 17.209], [1.451, 0.944, 15.974], [0.408, 4.357, 16.877]]}, "run_times": ["melt and quench of 2 cells with the learned potential PET-MAD, 64 runs (171 atoms): 2,105 to 7,622 s each on 4 vCPUs (AMD EPYC, Intel Xeon).", "r²SCAN relaxation, 127 runs (171 atoms): 131 to 678 s each on 16 vCPUs (AMD EPYC, Intel Xeon).", "HSE06 single point, 4 runs (171 atoms): 549 to 724 s each on 16 vCPUs (AMD EPYC)."]}